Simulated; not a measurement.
{"film": "amorphous In–Zn oxide (In:Zn = 1:2)", "defect": "one added Cl", "series": "Added Cl atoms in amorphous In–Zn oxide (In:Zn = 1:2), from site to site", "method": "Plane-wave PAW DFT in our DFT code, at the one k-point (¼, ¼, ¼) and at the film's own fixed lattice. r²SCAN found the structures, with the middle of a smooth cutoff at 330 eV in the searches and then at 540 eV. HSE06, DD-PBE0 and HISS are single points at those structures, at 510 eV. DD-PBE0 has 1/ε∞ = 0.249 of exact exchange, by the film's calculated ε∞, and HISS is a double range-separated hybrid. An even number of electrons was relaxed without spin, and then tested for a lower magnetic state in r²SCAN, but not in the hybrids. \"HSE06, relaxed\" is no single point, but has each structure converged again in HSE06. At each charge DFT relaxed starting structures about the site. Where a first round of those gave a form of the wanted sort, with an even number of electrons, a learned potential proposed more. The lowest form of that sort was taken, which needn't be the lowest in the cell. Where hops were searched, it then settled, step by step, into any lower minimum that it reaches with its charge kept, either over less than 0.2 eV or, if that minimum is no hop away, by a way no higher than its lowest hop. The film wasn't annealed about it. Only the ion Cl⁻ was searched, between the film's atoms or in the place of an O that it pushes out. The first starts lay within about 3.5 Å of the chosen O, and were followed wherever they relaxed to. A formation energy has the Fermi level at the same method's conduction edge, counts Cl from ½Cl₂ at rest, and has Kumagai and Oba's correction for a charge's images. The edges are from a 2×2×2 mesh through Γ. Electrons that spread over more than a quarter of the atoms are the band's, and give no value. Atoms' charges and spins, lengths and harmonic wavenumbers are r²SCAN's, the last with all but the defect's own atoms held. A free energy adds the ideal gases, those atoms' modes and an O₂'s spin states, less the chosen O's three modes for each O of the film that those atoms include or replace, and no other change in the film's vibrations or edges. To see whether the glass itself had relaxed, each of r²SCAN's forms was undone and relaxed, which can miss a gain. A form one hop away wasn't, and may include one. It's the end of a hop that was recorded, and others may end lower. In, Ga and Zn count as bonded to O, F or N within 2.65, 2.35 and 2.5 Å, and to Cl within 0.35 more. Two anions are bonded within 2.1 Å, or 2.3 with Cl. A metal's count of O leaves out an added O₂. Its bond to O is broken or made if it passes that length by 0.15 Å on both sides. Coordinates are in Å from the middle of the defect's anions, or from the O that has most of a lone hole, as are a form's distances to the chosen site and to other forms. The film's change leaves out any atom that is added or taken out, with its bonds.", "film's_making": "The film is modelled by 7 cubic, periodic and stoichiometric cells of 156 atoms, with no surface and no hydrogen of their own. A learned potential cooled each from a melt, at 10 K/ps from 1,900 to 700 K, at no pressure. 1 more of this film's cells was dropped for beginning to crystallise. r²SCAN relaxed the cells to zero pressure, though a cube keeps a shear stress of about 1 GPa, and aged them: it put a vacancy (neutral, and +2) or a proton at each O, or a hydride beside each metal atom, relaxed, undid that and relaxed again, and kept any form that was over 0.04 eV lower with no O–O or metal–metal bond. A wider search can still find lower ones. A sputtered or ALD film isn't made so, and its structure may differ.", "known_errors": "At 30 sites of ten such defects in three compositions, r²SCAN's search was repeated with up to twice the starts and other random shakes. Of their 55 forms, 51 kept their energy within 0.05 eV. The other four differed by 0.3 to 0.5 eV (20 to 35% of r²SCAN's mean gap), two each way, so a search can miss a lower form. In cells four times as large, relaxed again in r²SCAN at the lower cutoff and with no new search, 55 formation energies moved by 0.13 eV, and 39 levels by 0.12 (root mean squares; both about 9% of that gap). Those of charged added O, of two holes and of two trapped electrons moved by up to 0.5. At the same structures, 16 r²SCAN levels differed in VASP by 0.04 eV, and 47 formation energies by 0.08 (root mean squares; 3 and 6% of that gap).", "lab_check": "No energy or level of this defect in an amorphous film was compared with a measurement, so those and their trends with composition are unchecked. In crystals, the enthalpies of making ZnCl₂, GaCl₃ and InCl₃ from their metals' oxides and Cl₂, with O₂ given off, were compared with measured ones, at 298 K and with r²SCAN's harmonic modes. HSE06's were 0.06 eV off for each Cl (a root mean square; 25% of these small enthalpies), within our bar of 0.2 eV, r²SCAN's 28%, DD-PBE0's 24% and HISS's 9%. HSE06's changes between metals were off by 12% of the measured changes, within our bar of 50%. None has dispersion, which would lower these open crystals, so errors may cancel there. HSE06's gap of amorphous InGaZnO₄ is 21% under measured ones, and DD-PBE0's and HISS's are 8 to 9% over.", "cell": {"atoms": "In24 Zn48 O84", "side_Å": 12.44, "film's_density_g/cm³": 6.17}, "site": "cell 7, site 140, an O that was chosen at random, apart from its cell's others", "cell's_gap_eV": {"r²SCAN": 0.93, "HSE06": 2.03, "DD-PBE0": 2.71, "HISS": 2.93, "HSE06, relaxed": 2.07}, "calculated_static_permittivity_in_the_correction": 14.1, "charges": [{"charge": "−1", "starting_structures": "45", "it_is": "a chloride ion", "its_anions": [{"atom": "Cl", "its_metals_(and_how_many_O_each_has)": "Zn at 2.40 Å (3 O), Zn at 2.41 Å (3 O), Zn at 2.53 Å (4 O), In at 2.68 Å (4 O)", "Bader_charge_e": -0.65}], "from_the_chosen_site_Å": 3.57, "film's_change": {"furthest_move": "Zn by 1.31 Å", "move_over_0.5_Å": "8 Zn and 11 O", "bonds_broken": "2 In–O and 11 Zn–O", "bonds_made": "3 In–O and 7 Zn–O"}, "its_own_atoms'_wavenumbers_cm⁻¹": [255, 201, 190], "of_which_the_images'_correction_in_r²SCAN_eV": 0.1, "to_add_for_a_free_energy_eV": {"against": "1 bar of Cl₂"}}], "notes": ["At charge −1, this is the form into which it settled while its hops were searched, 0.49 eV under the first search's lowest in r²SCAN."], "note_on_the_runs": "A run of rough relaxations has up to four, with the time of all and the steps of the longest.", "run_times": ["rough r²SCAN relaxations of a search, in our DFT code, 17 runs (156 to 157 atoms): 50 to 1,280 s each on 4 vCPUs (AMD EPYC, Intel Xeon).", "relaxations with a learned potential, and not DFT (157 atoms): 6 s on one shared H100.", "r²SCAN relaxation and single point, in our DFT code, 4 runs (156 to 157 atoms): 222 to 360 s each on 8 vCPUs (AMD EPYC, AMD EPYC 9755, Intel Xeon).", "single points in HSE06, DD-PBE0, HISS, with the search for lower states, in our DFT code, 2 runs (157 atoms): 41 to 43 s each on one H100.", "HSE06 relaxation and single point, in our DFT code, 2 runs (157 atoms): 30 to 39 s each on one H100.", "r²SCAN force constants by finite differences, in our DFT code, 3 runs (156 to 157 atoms): 170 to 397 s each on 8 vCPUs (AMD EPYC, AMD EPYC 9755, Intel Xeon).", "the molecule Cl₂ in each method, with its modes, in our DFT code (2 atoms): 147 s on 8 vCPUs (AMD EPYC).", "rough r²SCAN relaxations of a search, in our DFT code (156 atoms): 7 s on one H200.", "r²SCAN relaxation and single point, in our DFT code (156 atoms): 11 s on one H200.", "single points in HSE06, DD-PBE0, HISS, with the search for lower states, in our DFT code (156 atoms): 33 s on one H200.", "HSE06 relaxation and single point, in our DFT code (156 atoms): 19 s on one H200.", "single points in r²SCAN, HSE06, DD-PBE0, HISS, with the search for lower states, in our DFT code (156 atoms): 95 s on one H200.", "single points in HSE06, with the search for lower states, in our DFT code (156 atoms): 31 s on one H200."]}